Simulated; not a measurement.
{"molecule": "Y(SMe)3", "what": "The cross section and rate for the ionisation of tris(methanethiolato)yttrium by electrons, with its polarisability, in the gas", "formula": "C3H9S3Y", "ligands": {"SMe": "methanethiolato"}, "about": "Each species is calculated as one molecule in vacuum, in its lowest form found. Molecules are chosen to fill series, and some have never been made.", "series": ["The ions of M(SMe)3, in the gas", "The ions of YX3, in the gas", "The ions of YCl₃₋ₙ(SMe)ₙ, in the gas"], "method": {"structure": "The lowest form found of the neutral, a singlet, from starts that the learned potential OrbMol-v2 proposed. It was relaxed in ωB97X-D3(BJ), in PySCF.", "cross_section": "The binary-encounter-Bethe (BEB) model of Kim and Rudd (Phys. Rev. A 50, 3954), a formula with no fitted constant, on the binding and kinetic energies of Hartree–Fock orbitals from PySCF 2.15.1. Those are in def2-TZVP. The level with the largest share (50%) of the orbital that ωB97X-D3(BJ)'s ion lacks is moved to ωB97M-V's vertical ionisation energy, as is any that lies above that, and the others keep Hartree–Fock's energies, which are often too deep. The rates depend strongly on those levels, so they're rougher than the peak. It's the total over all the ions that a collision gives, but leaves out excitation followed by autoionisation. Orbitals of like energies are listed together. Atoms beyond Ne have that basis uncontracted, and SBKJC core potentials, after Huo and Kim (Chem. Phys. Lett. 319, 576). Ionisation from those cores is left out.", "on_G₀W₀'s_levels": "The same sum, on ωB97X-D3(BJ)'s orbitals in that basis, with their binding energies from PySCF's G₀W₀ (density-fitted, by analytic continuation), and with no level moved. Each estimates a band of the photoelectron spectrum, without spin–orbit coupling, though beyond about 20 eV a real band often breaks up into satellites. Levels that DFT puts deeper than 40 eV only keep DFT's energies, and are marked so. A level's make-up is Löwdin's, in the free atoms' orbitals.", "dipole_and_polarisability": "ωB97M-V without its VV10 term, in PySCF, with all electrons in x2c-TZVPPall and diffuse functions. The polarisability is the electronic part alone, from the dipole in small static fields."}, "checks_against_measurements": ["On 1 measured peak cross section of a transition metal's compound, BEB on Hartree–Fock's levels is off by 0.30 Å² (2.0%), but that is too few to judge. BEB on G₀W₀'s levels is off by 9.7%.", "The rates, and the cross sections away from the peak, aren't checked.", "On 23 measured first photoelectron bands of transition metals' compounds (mostly closed shells), G₀W₀ is off by a mean of 0.25 eV (2.6%) and at most 0.7 eV, which passes the limit of 5% that was set beforehand. Their deeper levels aren't checked.", "On 16 measured polarisabilities (of hydrides, halides, three metallocenes and OsO4), ωB97M-V is off by a mean of 0.31 Å³ (3.6%), which passes the limit of 6% that was set beforehand, as do its trends. It had no case like this one, so this counts as unchecked."], "vertical_ionisation_energy_eV": {"ωB97M-V": 8.87, "PBE0-D3(BJ)": 8.29, "r²SCAN-D4": 8.01, "B2GP-PLYP-D3(BJ)": 8.81, "CCSD(T)": 8.85}, "Hartree–Fock_orbitals_[binding_eV,kinetic_eV,electrons]": [[9.4, 18.8, 2, "moved to the ionisation energy"], [9.6, 18.7, 4], [10.2, 22.2, 6], [13.2, 24.8, 6], [16.1, 25.1, 10], [16.5, 23.5, 2], [22.6, 21.5, 6], [27.7, 25.9, 6], [36.4, 35.6, 6], [61.6, 24.3, 2], [306.6, 436.0, 6]], "BEB_cross_section_Å²": {"10 eV": 0.415, "12 eV": 2.5, "15 eV": 5.85, "20 eV": 11.4, "30 eV": 18.5, "50 eV": 23.6, "70 eV": 24.2, "100 eV": 22.8, "200 eV": 17.4, "500 eV": 9.89, "1000 eV": 5.92}, "its_peak": {"eV": 65, "Å²": 24.2}, "BEB_rate_coefficient_for_Maxwellian_electrons_m³_per_s": {"kT = 2 eV": {"value": 1.1e-15, "with_the_methods'_highest_and_lowest_ionisation_energies": [1.1e-15, 1.4e-15]}, "kT = 3 eV": {"value": 7.8e-15, "with_the_methods'_highest_and_lowest_ionisation_energies": [7.8e-15, 8.9e-15]}, "kT = 5 eV": {"value": 4.3e-14, "with_the_methods'_highest_and_lowest_ionisation_energies": [4.3e-14, 4.7e-14]}, "kT = 10 eV": {"value": 2e-13, "with_the_methods'_highest_and_lowest_ionisation_energies": [2e-13, 2e-13]}}, "on_G₀W₀'s_levels": {"G₀W₀_levels_[binding_eV,kinetic_eV,electrons,make-up]": [[8.9, 19.4, 2, "90% S 3p"], [9.1, 19.3, 4, "77% S 3p"], [9.5, 22.8, 4, "81% S 3p"], [9.7, 22.7, 2, "76% S 3p"], [12.4, 25.2, 6, "46% S 3p, 33% C 2p"], [15.0, 25.4, 10, "57% C 2p, 33% H 1s"], [15.2, 23.6, 2, "52% C 2p, 30% H 1s"], [19.6, 22.5, 6, "45% S 3s"], [23.9, 25.9, 6, "38% C 2s, 27% S 3s"], [32.6, 35.5, 6, "97% Y 4p"], [54.4, 24.5, 2, "98% Y 4s", "DFT's"], [280.5, 435.6, 6, "99% C 1s", "DFT's"]], "BEB_cross_section_Å²": {"10 eV": 0.847, "12 eV": 3.28, "15 eV": 7.09, "20 eV": 13.4, "30 eV": 21.4, "50 eV": 26.7, "70 eV": 27.1, "100 eV": 25.4, "200 eV": 19.2, "500 eV": 10.8, "1000 eV": 6.46}, "its_peak": {"eV": 62, "Å²": 27.2}, "BEB_rate_coefficient_for_Maxwellian_electrons_m³_per_s": {"kT = 2 eV": 1.5e-15, "kT = 3 eV": 9.9e-15, "kT = 5 eV": 5.3e-14, "kT = 10 eV": 2.3e-13}, "agreement": "Its first level, at 8.94 eV, is 1% above ωB97M-V's vertical ionisation energy. Its peak is 12% above that on Hartree–Fock's levels, and its rate at kT = 3 eV is 26% above theirs."}, "in_ωB97M-V": {"dipole_moment_D": 0.03, "mean_polarisability_Å³": 21.9}, "atoms_in_ωB97X-D3(BJ)_Å": "Y 0.000 0.000 0.000; C -1.383 0.898 2.621; S 0.373 0.444 2.451; H -1.952 0.835 1.673; H -1.877 0.228 3.337; H -1.469 1.932 2.979; C -1.626 -0.170 -2.633; S -2.281 0.342 -1.012; H -0.548 -0.424 -2.616; H -2.162 -1.059 -2.991; H -1.754 0.642 -3.361; C 3.019 -0.716 0.006; S 1.916 -0.770 -1.442; H 3.436 -1.713 0.198; H 2.516 -0.389 0.936; H 3.843 -0.013 -0.178", "run_times": ["ωB97X-D3(BJ) relaxations of a neutral species, with its vibrations, and its single points in four functionals and with spin–orbit coupling, and its ions at that structure, its Hartree–Fock orbitals and its dipole in small fields, in PySCF (16 atoms): 1,044 s on 8 vCPUs (Intel Xeon).", "ωB97X-D3(BJ) single points of a neutral and its cation, with the neutral's Hartree–Fock orbitals and G0W0 levels, in PySCF (16 atoms): 177 s on 8 vCPUs (Intel Xeon)."]}